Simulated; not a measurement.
{"material": "amorphous Ga₂₉As₂₁Ge₁₁Se₃₉", "family": "infrared chalcogenide glasses", "design": {"base": "Se", "second": "As", "second_percent": 21, "third": "Ge", "third_percent": 11, "fourth": "Ga", "fourth_percent": 29}, "nominal_atomic_percent": {"As": 21.0, "Ga": 29.0, "Ge": 11.0, "Se": 39.0}, "method": "A learned potential (a NEP) cooled 6 melts of about 100 atoms (starting temperature 1200 K) at 0.7 K/ps, under 0.3 GPa, and another, PET-MAD, annealed them. r²SCAN+rVV10 then relaxed each glass's atoms and volume at 0 K. The melts were cooled under a load, which was chosen to bring six trial glasses near their measured densities. So fast a quench leaves more disorder than a real glass has, and the composition may really crystallise or unmix. VASP then calculated the cells in r²SCAN+rVV10 at one k-point, without spin. A cell counts as relaxed if no force is over 0.15 eV/Å. A learned potential proposes how the ions follow a strain or a field, and directions in which it slides are pinned. That can leave one cell's modulus a fifth too high. The moduli are Voigt's averages, an upper bound. Neighbours are counted within 0.4 Å of the sum of their covalent radii but not across four-membered rings, and their means are over the atoms. The mean bond length averages each kind of bond's median. The formation energy is from the elements' crystals and molecules, whose runs had their own cutoff and k-meshes, with no correction. The electrons' responses are plain r²SCAN's. The spectrum is of independent electrons on a finer mesh, with the empty bands raised by HSE06's shift. Tauc's line is fitted where α is 100,000 to 400,000 per cm. The index is at 1550 nm, from that spectrum alone. The index leaves out the defects' absorption, below the Tauc gap or under 0.25 eV in r²SCAN. A nearly gapless cell's index can be a fifth from the others'.", "check_against_measurements": {"summary": "Against measurements on chalcogenide films and glasses, this method's mean error, and its root-mean-square error in a change, were: density 3% low and 4% (32 cases, and 1 with no value); Young's modulus 14% low and 20% (32 cases); index 7% high and 11% (18 cases); dielectric constant κ 4% high and 24% (8 cases, and 2 with no value); Tauc gap 22% low and 29% (27 cases). Over amorphous materials of all sorts, they were 1% high and 2% for 50 bond lengths, and 1% high and 13% for 53 coordination numbers. Between like materials the Tauc gap did no better than predicting no change. There were too few cases to judge dielectric constant κ. No formation energy or thermal conductivity was compared.", "properties": {"density": {"bar": "met", "least_change_taken_as_resolved": "10%"}, "Young's modulus": {"bar": "missed, with an error in a change of 20%, against a bar of 13% and 44% for predicting no change", "least_change_taken_as_resolved": "22%"}, "refractive index": {"bar": "missed, with an error in a change of 11%, against a bar of 3.5% and 22% for predicting no change", "least_change_taken_as_resolved": "13%"}, "mean bond length": {"bar": "missed, with an error in a change of 2.7% among films, against a bar of 2% and 22% for predicting no change", "least_change_taken_as_resolved": "4%"}, "mean coordination number": {"bar": "missed, with an error in a change of 13% (15% among films), against a bar of 10% and 69% for predicting no change", "least_change_taken_as_resolved": "17%"}}, "failed": {"Tauc gap, between like materials": "an error in a change of 29%, against a bar of 9% and 24% for predicting no change"}}, "remarks": ["Tauc's line is fitted to the cells' mean r²SCAN spectrum of independent electrons, raised by that much, where α is 100,000 to 400,000 cm⁻¹."], "caution": "Some of these results are doubtful; see the notes after them.", "density_g_per_cm3": {"mean": 4.866, "standard_error": 0.052, "cells": 6}, "youngs_modulus_gpa": {"mean": 43.129, "standard_error": 2.739, "cells": 6}, "refractive_index": {"mean": 3.016, "standard_error": 0.034, "cells": 4}, "static_dielectric_constant": {"mean": 13.684, "standard_error": 0.507, "cells": 4}, "tauc_gap_ev": {"mean": 1.398, "standard_error": 0.063, "cells": 4}, "mean_coordination": {"mean": 3.293, "standard_error": 0.008, "cells": 6}, "mean_bond_length_angstrom": {"mean": 2.464, "standard_error": 0.004, "cells": 6}, "formation_energy_ev_per_atom": {"mean": -0.341, "standard_error": 0.003, "cells": 6}, "reuss_lower_bound_on_youngs_modulus_gpa": 40.908, "neighbours": {"As": {"As": {"number": 1.333, "median_distance_angstrom": 2.461}, "Ga": {"number": 1.079, "median_distance_angstrom": 2.46}, "Ge": {"number": 0.73, "median_distance_angstrom": 2.479}, "Se": {"number": 0.095, "median_distance_angstrom": 2.471}}, "Ga": {"As": {"number": 0.782, "median_distance_angstrom": 2.46}, "Ga": {"number": 0.046, "median_distance_angstrom": 2.398}, "Ge": {"number": 0.172, "median_distance_angstrom": 2.473}, "Se": {"number": 2.994, "median_distance_angstrom": 2.457}}, "Ge": {"As": {"number": 1.394, "median_distance_angstrom": 2.479}, "Ga": {"number": 0.455, "median_distance_angstrom": 2.473}, "Ge": {"number": 0.303, "median_distance_angstrom": 2.532}, "Se": {"number": 1.5, "median_distance_angstrom": 2.493}}, "Se": {"As": {"number": 0.051, "median_distance_angstrom": 2.471}, "Ga": {"number": 2.226, "median_distance_angstrom": 2.457}, "Ge": {"number": 0.423, "median_distance_angstrom": 2.493}}}, "spectrum": {"note": "Near and below the gap it includes the defect states that so fast a quench leaves.", "photon_energy_ev": [0.4, 0.9, 1.4, 1.9, 2.4, 2.9, 3.4, 3.9, 4.4], "epsilon_2": [0.0, 0.3, 0.865, 2.14, 4.181, 6.493, 8.578, 10.525, 11.659]}, "notes_on_the_results": {"remarks": ["Cell 1's response to a field is kept, but is doubtful. Its gap in r²SCAN is under 0.25 eV on the spectrum's finer mesh, and defect levels often inflate such a cell's ε∞, which here is 9.4.", "Where a cell's gap on that mesh is over 0.25 eV, ε∞ is 8.4, 9.2, 8.3.", "HSE06's highest filled and lowest empty levels at Γ, which may be a defect's, lie 0.69, 1.09, 1.31, 1.66 eV apart in the cells. It puts the six levels on each side of the gap 0.42 eV further apart, on average, than r²SCAN does.", "The cells' own indices are 3.047, 2.967, 3.095, 2.952, and those cells' mean density is 4.821 g/cm³."]}, "run_times": ["melt and quench on a learned NEP in LAMMPS, and an anneal on PET-MAD-S 1.6, 6 runs (100 atoms): 1,406 to 1,569 s each on 4 vCPUs (AMD EPYC).", "r²SCAN+rVV10 relaxation in VASP, 6 runs (100 atoms): 312 to 885 s each on 16 vCPUs (AMD EPYC, Intel Xeon).", "r²SCAN response to a field in VASP, 4 runs (100 atoms): 1,183 to 2,768 s each on 16 vCPUs (AMD EPYC).", "r²SCAN+rVV10 force constants in VASP, 4 runs (100 atoms): 508 to 693 s each on 16 vCPUs (AMD EPYC).", "r²SCAN+rVV10 elastic constants in VASP, 6 runs (100 atoms): 661 to 2,045 s each on 16 vCPUs (AMD EPYC, Intel Xeon).", "HSE06 levels in VASP, 4 runs (100 atoms): 117 to 323 s each on 16 vCPUs (AMD EPYC, Intel Xeon).", "r²SCAN optical spectrum in VASP, 4 runs (100 atoms): 354 to 814 s each on 16 vCPUs (AMD EPYC, Intel Xeon)."]}